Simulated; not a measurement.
{"formula": "Y7Pd3", "space_group": "P6_3mc", "property": "orbital make-up of the electronic states", "method": {"name": "r²SCAN, with Löwdin's projections of the states", "program": "our DFT code", "known_error": "In our tests on 61 crystals, our DFT code and VASP agreed within 0.05 eV on a centre and 1 point on a share nine times in ten, but another choice of orbitals often changes a share by 10 to 60% of itself, and typically moves a centre by 0.1 eV, or by 0.3 for an early metal's d and 0.7 for a metal's p."}, "notes": ["Our DFT code projects the states on free atoms' orbitals, made orthogonal by Löwdin's method, and our own script averages over energy, so counts and shares are approximate.", "A shell's centre is the mean energy of the middle 80% of its filled states, over all its element's atoms, and its marks are the means around their 10% and 90% points. Its count includes its share of the bonds, so a formally empty shell has one too.", "Energies are from the Fermi level, and states are counted down to −12 eV, or −17 for Y 4d. A shell may have gaps between its marks, so its centre is a mean and needn't be a level. Weight in a distant band can pull a mark far out, and the centre too.", "Densities of states are of both spins, and are converged to about 5%, except beside narrow peaks and in dips. Those at the Fermi level are averaged over about 0.1 eV, so beside a steep edge they take in its tail.", "The rest of the states lies in shells that aren't named, such as most elements' outer s, or in no orbital, as between the atoms. Most metals' empty p shells aren't projected on, so their neighbours' counts and shares take in part of that weight.", "The d shell of Y is wide enough to take in part of the neighbours' states, so its weight in the filled states and at the Fermi level can be too high.", "The remaining notes are on the crystal's structure and ground state.", "r²SCAN can give a metal moments that are too large, or that the real one lacks, and can choose the wrong order."], "structure": {"cell": {"a": 9.951, "c": 6.33}, "sites": [["Y", "2b", "1/3", "2/3", 0], ["Y", "6c", 0.1255, 0.8745, 0.1816], ["Y", "6c", 0.46, 0.54, 0.5015], ["Pd", "6c", 0.1901, 0.8099, 0.7597]], "relaxed_in": "r²SCAN", "starting_structure": "a calculated one from the Open Quantum Materials Database"}, "values": {"filled_shells": {"Y 4d": {"electrons_per_atom": 2.0, "centre_eV": -1.51, "lower_mark_eV": -3.8, "upper_mark_eV": -0.2}, "Pd 4d": {"electrons_per_atom": 9.3, "centre_eV": -3.66, "lower_mark_eV": -4.0, "upper_mark_eV": -3.2}}, "states_at_the_fermi_level_per_eV_per_atom": 1.1, "mean_states_per_eV_per_atom_in_ranges_from_the_fermi_level": {"−1.5 to 0 eV": 0.71, "−0.3 to 0 eV": 1.17, "0 to 0.3 eV": 1.05, "0 to 1.5 eV": 1.06}, "shares_at_the_fermi_level_percent": {"Y 4d": 79, "Pd 4d": 4, "the rest": 17}, "states_at_the_fermi_level_per_eV_per_atom_of_its_element": {"Y 4d": 1.24, "Pd 4d": 0.15}}, "ground_state": {"method": "r²SCAN", "program": "our DFT code", "energy_above_hull_meV_per_atom": 6, "magnetic_order": "ferromagnetic"}, "notes_on_the_results": {"notes": ["Within 1.5 eV of the Fermi level the density of states, per eV and atom and averaged over about 0.1 eV, is highest (1.34) at +0.60 eV. Within 1.5 eV of the Fermi level it is lowest (0.46) at −0.90 eV."]}, "run_times": {"this_property": ["Our DFT code, r²SCAN single point with density of states (20 atoms, 96 k-points, 704-point k-mesh for the density of states, spin-polarised): 2.9 min on 16 vCPUs (AMD EPYC)."]}}